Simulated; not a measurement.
{"material": "amorphous Sb₄₅Te₅₅", "family": "selector and phase-change alloys", "design": {"base": "Sb", "second": "Te", "second_percent": 55, "third": null, "third_percent": 0, "fourth": null, "fourth_percent": 0}, "nominal_atomic_percent": {"Sb": 45.0, "Te": 55.0}, "method": "One cell of this glass, which learned potentials quenched from the melt and DFT then relaxed. One cell's values scatter about the glass's. The melts were cooled under a load, which was chosen to bring six trial glasses near their measured densities. So fast a quench leaves more disorder than a real glass has, and the composition may really crystallise or unmix. VASP then calculated the cells in r²SCAN+rVV10 at one k-point, without spin. A cell counts as relaxed if no force is over 0.15 eV/Å. A learned potential proposes how the ions follow a strain or a field, and directions in which it slides are pinned. That can leave one cell's modulus a fifth too high. The moduli are Voigt's averages, an upper bound. Neighbours are counted within 0.4 Å of the sum of their covalent radii but not across four-membered rings, and their means are over the atoms. The mean bond length averages each kind of bond's median. The formation energy is from the elements' crystals and molecules, whose runs had their own cutoff and k-meshes, with no correction. The electrons' responses are plain r²SCAN's. The spectrum is of independent electrons on a finer mesh, with the empty bands raised by HSE06's shift. Tauc's line is fitted where α is 100,000 to 400,000 per cm. The index is at 1550 nm, from that spectrum alone. The index leaves out the defects' absorption, below the Tauc gap or under 0.25 eV in r²SCAN. A nearly gapless cell's index can be a fifth from the others'.", "check_against_measurements": {"summary": "Against measurements on chalcogenide films and glasses, this method's mean error, and its root-mean-square error in a change, were: density 3% low and 4% (32 cases, and 1 with no value); Young's modulus 14% low and 20% (32 cases); index 7% high and 11% (18 cases); dielectric constant κ 4% high and 24% (8 cases, and 2 with no value); Tauc gap 22% low and 29% (27 cases). Over amorphous materials of all sorts, they were 1% high and 2% for 50 bond lengths, and 1% high and 13% for 53 coordination numbers. Between like materials the Tauc gap did no better than predicting no change. There were too few cases to judge dielectric constant κ. No formation energy or thermal conductivity was compared.", "properties": {"density": {"bar": "met", "least_change_taken_as_resolved": "10%"}, "Young's modulus": {"bar": "missed, with an error in a change of 20%, against a bar of 13% and 44% for predicting no change", "least_change_taken_as_resolved": "22%"}, "refractive index": {"bar": "missed, with an error in a change of 11%, against a bar of 3.5% and 22% for predicting no change", "least_change_taken_as_resolved": "13%"}, "mean bond length": {"bar": "missed, with an error in a change of 2.7% among films, against a bar of 2% and 22% for predicting no change", "least_change_taken_as_resolved": "4%"}, "mean coordination number": {"bar": "missed, with an error in a change of 13% (15% among films), against a bar of 10% and 69% for predicting no change", "least_change_taken_as_resolved": "17%"}}, "failed": {"Tauc gap, between like materials": "an error in a change of 29%, against a bar of 9% and 24% for predicting no change"}}, "atoms_in_the_cell": {"Sb": 46, "Te": 56}, "density_g_per_cm3": 5.884, "youngs_modulus_gpa": 20.638, "mean_coordination": 2.725, "mean_bond_length_angstrom": 2.906, "formation_energy_ev_per_atom": -0.002, "refractive_index": 5.247, "tauc_gap_ev": 0.708, "bulk_modulus_gpa": 18.67, "shear_modulus_gpa": 7.843, "hse06_gap_between_levels_at_gamma_ev": 0.685, "failures": ["It gave no response to a field. Its Born charges missed their sum rule by over 0.1 e an atom, as a stalled run's can, and it is left out."], "structure_from_the_learned_potential": {"cubic_cell_side_angstrom": 15.037, "positions_angstrom": {"Sb": [[10.016, 14.427, 4.179], [0.04, 12.298, 12.866], [12.134, 10.842, 2.22], [4.83, 7.258, 7.922], [7.82, 4.85, 2.232], [13.78, 6.166, 8.535], [5.104, 6.904, 5.048], [6.611, 0.782, 9.386], [11.952, 3.42, 2.024], [3.434, 4.298, 0.68], [2.853, 13.837, 1.387], [11.797, 4.487, 11.884], [0.502, 11.695, 4.363], [6.801, 10.513, 9.282], [0.678, 14.509, 5.328], [5.629, 13.662, 13.052], [5.278, 6.028, 14.21], [0.941, 2.275, 1.831], [0.993, 9.965, 1.078], [8.862, 8.829, 5.997], [1.824, 3.909, 13.345], [1.45, 6.219, 1.559], [11.147, 7.011, 3.63], [0.055, 13.069, 8.96], [4.732, 1.801, 7.422], [7.035, 12.399, 6.512], [0.652, 7.546, 5.445], [9.178, 4.93, 13.156], [3.683, 4.408, 5.357], [7.304, 12.215, 1.623], [6.892, 2.024, 5.472], [12.907, 14.88, 0.318], [13.431, 2.008, 8.641], [10.8, 13.722, 8.972], [9.452, 2.5, 8.826], [2.239, 3.381, 9.058], [9.037, 8.65, 0.177], [9.972, 12.191, 13.128], [4.911, 10.507, 1.774], [2.839, 9.419, 10.282], [1.726, 6.532, 12.186], [12.962, 10.256, 7.631], [6.111, 2.329, 11.88], [8.795, 1.013, 0.367], [11.517, 8.416, 11.452], [2.774, 0.664, 10.227]], "Te": [[12.821, 12.129, 11.154], [1.941, 6.377, 7.652], [11.516, 3.521, 7.101], [9.555, 2.144, 3.269], [3.484, 11.611, 14.577], [11.34, 1.994, 14.282], [11.085, 6.129, 9.651], [7.466, 11.069, 14.008], [5.365, 9.425, 11.507], [11.077, 1.06, 10.667], [2.924, 8.384, 3.994], [9.749, 11.736, 6.579], [12.945, 6.684, 13.208], [3.336, 8.074, 14.0], [6.323, 10.045, 5.039], [0.019, 12.618, 1.505], [13.449, 0.982, 2.914], [0.588, 0.731, 14.51], [9.071, 0.13, 7.11], [10.301, 13.473, 1.325], [0.587, 2.533, 6.851], [6.347, 7.215, 1.627], [12.978, 14.534, 7.214], [6.473, 4.111, 7.467], [7.815, 7.89, 8.492], [1.18, 4.775, 4.021], [5.35, 3.166, 3.335], [8.831, 5.998, 5.043], [13.822, 8.498, 2.386], [14.146, 8.676, 9.903], [7.879, 4.398, 10.73], [2.706, 0.746, 3.818], [14.499, 4.46, 0.325], [11.847, 7.916, 6.56], [2.451, 13.84, 7.412], [5.457, 13.351, 9.965], [4.087, 10.012, 7.747], [3.691, 0.801, 13.003], [7.146, 14.094, 4.137], [4.009, 4.907, 11.425], [6.911, 3.267, 14.931], [0.053, 0.207, 10.852], [10.348, 5.934, 0.991], [2.187, 12.14, 10.945], [3.799, 12.328, 3.606], [8.072, 0.153, 12.539], [12.88, 4.86, 4.302], [11.447, 10.002, 14.243], [0.679, 10.215, 6.985], [8.721, 7.632, 12.414], [0.06, 9.545, 13.482], [14.876, 4.262, 10.519], [9.447, 11.034, 10.545], [9.57, 9.87, 2.974], [5.887, 14.617, 0.852], [12.731, 11.913, 4.854]]}}, "structure_relaxed_by_dft": {"cubic_cell_side_angstrom": 15.322, "positions_angstrom": {"Sb": [[10.243, 14.818, 4.229], [15.254, 12.425, 13.056], [12.418, 11.095, 2.205], [4.838, 7.569, 8.08], [7.786, 4.912, 2.254], [13.746, 6.028, 8.617], [5.067, 7.112, 5.211], [6.897, 0.679, 9.574], [12.063, 3.458, 1.981], [3.517, 4.443, 0.624], [2.925, 14.0, 1.449], [12.052, 4.515, 12.253], [0.52, 11.774, 4.478], [6.897, 10.965, 9.414], [0.652, 14.568, 5.441], [5.702, 13.804, 13.304], [5.41, 6.059, 14.378], [0.851, 2.341, 1.884], [0.999, 10.088, 1.055], [9.061, 9.059, 6.158], [1.768, 4.094, 13.677], [1.588, 6.393, 1.65], [11.216, 7.262, 3.52], [0.077, 13.246, 9.21], [4.979, 1.878, 7.74], [7.256, 12.708, 6.516], [0.683, 7.742, 5.638], [9.348, 4.848, 13.398], [3.643, 4.647, 5.687], [7.515, 12.358, 1.654], [6.931, 2.262, 5.615], [13.156, 15.176, 0.367], [13.987, 1.897, 8.921], [10.87, 14.322, 8.979], [10.141, 3.125, 8.571], [2.267, 3.473, 9.356], [9.15, 8.742, 0.104], [10.125, 12.307, 13.256], [5.087, 10.695, 1.935], [2.942, 9.682, 10.38], [1.942, 6.68, 12.382], [13.155, 10.135, 8.071], [6.364, 2.122, 12.104], [8.938, 0.939, 0.336], [11.512, 8.49, 11.767], [2.782, 0.704, 10.464]], "Te": [[13.013, 12.401, 11.378], [1.945, 6.636, 7.887], [12.534, 3.537, 7.053], [9.66, 2.226, 3.19], [3.687, 11.72, 15.003], [11.535, 1.809, 14.448], [11.19, 5.946, 9.944], [7.623, 11.195, 14.316], [5.479, 9.804, 11.629], [11.249, 1.503, 10.597], [2.95, 8.687, 4.233], [10.008, 12.333, 6.609], [13.021, 6.838, 13.57], [3.542, 8.186, 14.208], [6.606, 10.312, 5.12], [0.147, 12.776, 1.588], [13.656, 1.116, 2.933], [0.585, 0.822, 14.847], [9.452, 0.65, 7.106], [10.545, 13.802, 1.391], [0.862, 2.381, 7.108], [6.419, 7.337, 1.539], [13.27, 14.695, 7.45], [6.466, 4.294, 7.641], [7.833, 8.186, 8.567], [1.231, 4.981, 4.141], [5.216, 3.363, 3.569], [8.904, 6.417, 5.013], [14.108, 8.738, 2.364], [14.194, 8.609, 10.261], [8.042, 4.166, 10.99], [2.586, 0.596, 3.885], [14.906, 4.7, 0.389], [12.085, 7.887, 6.751], [2.396, 13.935, 7.571], [5.451, 13.646, 10.151], [4.18, 10.348, 7.872], [3.734, 0.643, 13.207], [7.391, 14.532, 4.203], [4.116, 4.965, 11.719], [6.971, 3.208, 0.054], [0.104, 0.101, 11.171], [10.358, 6.025, 1.026], [2.208, 12.327, 11.244], [3.95, 12.624, 3.67], [8.217, 15.319, 12.814], [13.016, 5.1, 4.03], [11.609, 10.08, 14.325], [0.518, 10.382, 7.216], [8.7, 7.523, 12.737], [0.09, 9.669, 13.736], [15.118, 4.204, 10.709], [9.572, 11.17, 10.739], [9.851, 10.114, 2.888], [6.084, 14.724, 0.806], [13.02, 12.002, 4.822]]}}, "run_times": ["melt and quench on a learned NEP in LAMMPS, and an anneal on PET-MAD-S 1.6, 6 runs (98 to 102 atoms): 943 to 1,427 s each on 4 vCPUs (AMD EPYC).", "r²SCAN+rVV10 relaxation in VASP, 6 runs (98 to 102 atoms): 776 to 2,567 s each on 16 vCPUs (AMD EPYC).", "r²SCAN response to a field in VASP, 2 runs (98 to 102 atoms): 3,730 to 4,122 s each on 16 vCPUs (Intel Xeon).", "r²SCAN+rVV10 elastic constants in VASP, 6 runs (98 to 102 atoms): 959 to 1,608 s each on 16 vCPUs (AMD EPYC, Intel Xeon).", "HSE06 levels in VASP, 4 runs (98 to 102 atoms): 152 to 295 s each on 16 vCPUs (AMD EPYC, Intel Xeon).", "r²SCAN optical spectrum in VASP, 4 runs (98 to 102 atoms): 495 to 756 s each on 16 vCPUs (AMD EPYC, Intel Xeon).", "r²SCAN response to a field in VASP, with no result, 2 runs: 79 to 121 s each on 16 vCPUs (AMD EPYC)."]}